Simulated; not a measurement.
{"formula": "VCoPt14", "space_group": "P4/mmm", "property": "relaxed structure and formation energy", "method": {"name": "r²SCAN", "program": "our DFT code", "known_error": "On magnetic metals in our tests, it missed measured formation enthalpies by 0.08 eV per atom and volumes by 2% on average. Its competing phases and elements may have used any of our builds. Put on one zero, their energies agreed within 0.13 meV per atom in nine of ten, but about one magnetic run in fifty ended in another state."}, "notes": ["A learned potential took the relaxation's first steps, and DFT finished it. No distortion of lower symmetry was looked for, except any that an order of spins or orbitals brings, so the crystal may be unstable against one.", "The values with spin–orbit coupling rest on a further run, with no atom moved and the spins started along c. All the others leave it out. In our tests on six compounds, our DFT code and VASP differed by 0.01 eV per atom on average in the coupling's effect on the formation energy.", "The hull is built from a list of measured and predicted phases of these elements, in the same method. Most of those were relaxed by a learned potential and then loosely by DFT, which in a few left the potential's cell as it was.", "In our tests the cohesive energies of 22 transition metals missed by 0.4 eV per atom on average, and a compound carries its elements' errors in proportion.", "The states at the Fermi level are averaged over about 0.1 eV.", "A label such as Pt1 counts that element's sites, in the structure's order.", "The formation energy is relative to bcc V, ferromagnetic fcc Co (lower in r²SCAN than its usual form) and fcc Pt.", "Our list of phases has no other structure of this formula, so none was compared.", "r²SCAN puts the magnetic metals Cr, Fe and Co too low in energy beside many of their compounds, so one that has been made can seem unstable, most of all where that element is among its competing phases. In our tests, the formation energies of CoSb, Co₂P, Zr₂Co, HfCo₂, FeGe, FeSi and Cr₃Si lay about 0.1 to 0.2 eV per atom above measured ones, but those of Pt's alloys with Cr or Fe (CrPt₃, FePt, FePt₃ and Fe₃Pt) lay about as far below.", "r²SCAN can give a metal moments that are too large, or that the real one lacks, and can choose the wrong order."], "caution": "Some of these results are doubtful; see the notes after them.", "structure": {"cell": {"a": 5.51, "c": 7.876}, "sites": [["V", "1a", 0, 0, 0], ["Co", "1c", 0.5, 0.5, 0], ["Pt", "1b", 0, 0, 0.5], ["Pt", "1d", 0.5, 0.5, 0.5], ["Pt", "2e", 0, 0.5, 0.5], ["Pt", "2f", 0, 0.5, 0], ["Pt", "8r", 0.249, 0.249, 0.2409]], "relaxed_in": "r²SCAN", "before_relaxation": {"source": "a calculated one from the Alexandria database", "space_group": "P4/mmm", "cell": {"a": 5.585, "c": 7.812}, "sites": [["V", "1a", 0, 0, 0], ["Co", "1c", 0.5, 0.5, 0], ["Pt", "1b", 0, 0, 0.5], ["Pt", "1d", 0.5, 0.5, 0.5], ["Pt", "2e", 0, 0.5, 0.5], ["Pt", "2f", 0, 0.5, 0], ["Pt", "8r", 0.2492, 0.2492, 0.24]]}}, "values": {"formation_energy_eV_per_atom": -0.185, "energy_above_hull_meV_per_atom": 20, "cohesive_energy_eV_per_atom": 5.74, "band_gap_eV": 0.0, "states_at_fermi_level_per_eV_per_atom": 1.16, "unenhanced_sommerfeld_coefficient_mJ_per_K2_per_mol_of_atoms": 2.73, "density_g_per_cm3": 19.73, "volume_Å3_per_atom": 14.95, "magnetic_order": "ferrimagnetic", "kind_of_order_is_decided_in_this_method": false, "net_moment_μB_per_formula_unit": 2.8, "formation_energy_with_spin_orbit_eV_per_atom": -0.172, "band_gap_with_spin_orbit_eV": 0.0, "states_at_fermi_level_with_spin_orbit_per_eV_per_atom": 1.14, "dimensions_of_bonding": 3, "is_polar": false, "nearest_neighbours_Å": {"V–Pt": 2.71, "Co–Pt": 2.72, "Pt–Pt": 2.72}, "neighbours": {"V": "12 Pt (8 at 2.71 and 4 at 2.76 Å) [cuboctahedron]", "Co": "12 Pt (8 at 2.72 and 4 at 2.76 Å) [cuboctahedron]", "Pt1, Pt2 and Pt3": "12 Pt at 2.76 to 2.83 Å [cuboctahedron]", "Pt4": "8 Pt at 2.72 Å, 2 V at 2.76 Å and 2 Co at 2.76 Å [cuboctahedron]", "Pt5": "1 V at 2.71 Å, 10 Pt at 2.72 to 2.83 Å and 1 Co at 2.72 Å [cuboctahedron]"}, "shortest_distances_of_other_pairs_Å": {"V–Co": 3.9}, "lowest_mixture_of_other_formulas": [{"formula": "VPt8", "space_group": "I4/mmm", "share_of_atoms": 0.562, "formation_energy_eV_per_atom": -0.294, "structure_is_from": "the Materials Project"}, {"formula": "CoPt8", "space_group": "I4/mmm", "share_of_atoms": 0.312, "formation_energy_eV_per_atom": -0.078, "structure_is_from": "OQMD"}, {"formula": "Co2Pt7", "space_group": "Fmmm", "share_of_atoms": 0.125, "formation_energy_eV_per_atom": -0.123, "structure_is_by_analogy": true}], "energy_above_that_mixture_meV_per_atom": 20}, "notes_on_the_results": {"notes": ["The magnetic order is undecided, since the lowest states are too close to rank with confidence."]}, "run_times": {"relaxation_and_ground_state": ["The learned potential PET-OMat, first guess at the structure, which DFT may not use (16 atoms): 14 s on 4 vCPUs (Intel Xeon).", "Our DFT code, r²SCAN single point, 6 runs (16 atoms): from 25 s (150 k-points, light settings) to 59 s (150 k-points, spin-polarised, light settings) on 4 vCPUs (Intel Xeon), summing to 4.2 min.", "Our DFT code, r²SCAN single point, 10 runs (spin-polarised): from 18 s (16 atoms, 256 k-points, light settings) to 2.9 min (32 atoms, 128 k-points, light settings) on 16 vCPUs (Intel Xeon), summing to 12 min.", "Our DFT code, r²SCAN relaxation (16 atoms, 150 k-points, spin-polarised, 6 steps): 6.1 min on 16 vCPUs (Intel Xeon).", "Our DFT code, r²SCAN relaxation, 2 runs (spin-polarised, 4 steps): 72 s (16 atoms, 864 k-points) and 5.0 min (32 atoms, 432 k-points) on 16 vCPUs (Intel Xeon).", "Our DFT code, r²SCAN single point with band energies (16 atoms, 864 k-points, bands at 100 k-points, spin-polarised): 62 s on 16 vCPUs (Intel Xeon).", "Our DFT code, r²SCAN single point with density of states (16 atoms, 72 k-points, 576-point k-mesh for the density of states, spin-polarised): 21 s on 16 vCPUs (Intel Xeon).", "Our DFT code, r²SCAN+SOC single point with density of states (16 atoms, 72 k-points, 576-point k-mesh for the density of states): 2.1 min on 16 vCPUs (Intel Xeon).", "Together these used 7.7 vCPU-hours."]}}